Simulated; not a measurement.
{"series": "On CaF₂(111), one Ca atom takes one I after another", "what_changes": "their number", "about": "These values are gathered from the members' own records, and the series may have further members that aren't given here. A pair of members is compared in the methods that have both. The methods disagree on it if two put it in opposite orders, each by more than any stated margin, and it's otherwise too close to tell if one is within that margin. Signs are counted likewise. A percentage is null where the mean size is within the margin. Agreement between methods doesn't show that they're right.", "quantities": [{"quantity": "the energy to take up the last ligand from its acid, in eV", "methods_and_checks": ["A model of a step in thermal atomic layer etching. Materials and reagents are varied systematically, so this pair needn't be a known or workable etch. Each value is the energy of its equation's right side less the left, so a large positive one is a very unfavourable step. What isn't in square brackets is a gas. Each gas is the one written molecule, though some would condense or form dimers, as those of Al and Ga do strongly. Plane-wave PAW DFT, with no zero-point terms. Learned potentials proposed the structures, r²SCAN+rVV10 converged them, and any other method is a single point on those. RPBE has no dispersion term, so can put a state that dispersion binds, as it does a large adsorbed molecule, far too high. This sort missed our check against the temperatures at which chlorosilanes and TiCl₄ begin to etch fluoride powders, which tests only an order. Over 17 cases, the energy of an atom's whole removal from one flat face in r²SCAN+rVV10 put 28 of 38 like pairs (74%) in the measured order, where the mark was 75% and chance gives 50%. Those cases rest on seven slabs, and no other ligand or sort of surface was tested. With two or more ligands on the atom, one search alone can miss a far lower form. "], "members": [{"member": "1", "note": "[surface] + HI → [Ca with 1 I] + HF.", "r²SCAN+rVV10": -0.2, "HSE06-D3(BJ)": -0.46, "rev-vdW-DF2": -0.05, "RPBE": 0.12, "ωB97M-V": -0.22}, {"member": "2", "note": "[Ca with 1 I] + HI → [Ca with 2 I] + HF. By a learned potential, the surface with 2 I on its Ca atom and 2 F fewer is metastable by about 0.2 eV.", "r²SCAN+rVV10": 0.01, "HSE06-D3(BJ)": -0.27, "rev-vdW-DF2": 0.14, "RPBE": 0.33, "ωB97M-V": -0.03}], "agreement": {"margin": 0.03, "all methods but RPBE": {"on_each_member's_sign": {"agree": 1, "disagree": 1}, "on_each_pair's_order": {"agree": 1, "disagree": 0}}, "all methods": {"on_each_member's_sign": {"agree": 0, "disagree": 2}, "on_each_pair's_order": {"agree": 1, "disagree": 0}}, "HSE06-D3(BJ) against r²SCAN+rVV10": {"on_each_member's_sign": {"agree": 1, "disagree": 0, "too_close_to_tell": 1}, "on_each_pair's_order": {"agree": 1, "disagree": 0}, "mean_difference": -0.27, "mean_absolute_difference_as_percent_of_the_mean_size": 257.1, "mean_absolute_difference_in_changes_between_members_as_percent_of_their_mean_size": 9.5}, "rev-vdW-DF2 against r²SCAN+rVV10": {"on_each_member's_sign": {"agree": 1, "disagree": 0, "too_close_to_tell": 1}, "on_each_pair's_order": {"agree": 1, "disagree": 0}, "mean_difference": 0.14, "mean_absolute_difference_as_percent_of_the_mean_size": 133.3, "mean_absolute_difference_in_changes_between_members_as_percent_of_their_mean_size": 9.5}, "ωB97M-V against r²SCAN+rVV10": {"on_each_member's_sign": {"agree": 1, "disagree": 0, "too_close_to_tell": 1}, "on_each_pair's_order": {"agree": 1, "disagree": 0}, "mean_difference": -0.03, "mean_absolute_difference_as_percent_of_the_mean_size": 28.6, "mean_absolute_difference_in_changes_between_members_as_percent_of_their_mean_size": 9.5}, "RPBE against r²SCAN+rVV10": {"on_each_member's_sign": {"agree": 0, "disagree": 1, "too_close_to_tell": 1}, "on_each_pair's_order": {"agree": 1, "disagree": 0}, "mean_difference": 0.32, "mean_absolute_difference_as_percent_of_the_mean_size": 304.8, "mean_absolute_difference_in_changes_between_members_as_percent_of_their_mean_size": 0.0}}}, {"quantity": "the energy for the atom to leave with its ligands, in eV", "methods_and_checks": ["A model of a step in thermal atomic layer etching. Materials and reagents are varied systematically, so this pair needn't be a known or workable etch. Each value is the energy of its equation's right side less the left, so a large positive one is a very unfavourable step. What isn't in square brackets is a gas. Each gas is the one written molecule, though some would condense or form dimers, as those of Al and Ga do strongly. Plane-wave PAW DFT, with no zero-point terms. Learned potentials proposed the structures, r²SCAN+rVV10 converged them, and any other method is a single point on those. RPBE has no dispersion term, so can put a state that dispersion binds, as it does a large adsorbed molecule, far too high. This sort missed our check against the temperatures at which chlorosilanes and TiCl₄ begin to etch fluoride powders, which tests only an order. Over 17 cases, the energy of an atom's whole removal from one flat face in r²SCAN+rVV10 put 28 of 38 like pairs (74%) in the measured order, where the mark was 75% and chance gives 50%. Those cases rest on seven slabs, and no other ligand or sort of surface was tested. With two or more ligands on the atom, one search alone can miss a far lower form. "], "members": [{"member": "1", "note": "[Ca with 1 I] → [vacancy] + CaFI.", "r²SCAN+rVV10": 6.38, "HSE06-D3(BJ)": 6.43, "rev-vdW-DF2": 5.75, "RPBE": 4.33, "ωB97M-V": 6.44}, {"member": "2", "note": "[Ca with 2 I] → [vacancy] + CaI₂. By a learned potential, the surface with 2 I on its Ca atom and 2 F fewer is metastable by about 0.2 eV.", "r²SCAN+rVV10": 6.14, "HSE06-D3(BJ)": 6.37, "rev-vdW-DF2": 5.53, "RPBE": 3.85, "ωB97M-V": 6.21}], "agreement": {"margin": 0.03, "all methods but RPBE": {"on_each_member's_sign": {"agree": 2, "disagree": 0}, "on_each_pair's_order": {"agree": 1, "disagree": 0}}, "all methods": {"on_each_member's_sign": {"agree": 2, "disagree": 0}, "on_each_pair's_order": {"agree": 1, "disagree": 0}}, "HSE06-D3(BJ) against r²SCAN+rVV10": {"on_each_member's_sign": {"agree": 2, "disagree": 0}, "on_each_pair's_order": {"agree": 1, "disagree": 0}, "mean_difference": 0.14, "mean_absolute_difference_as_percent_of_the_mean_size": 2.2, "mean_absolute_difference_in_changes_between_members_as_percent_of_their_mean_size": 75.0}, "rev-vdW-DF2 against r²SCAN+rVV10": {"on_each_member's_sign": {"agree": 2, "disagree": 0}, "on_each_pair's_order": {"agree": 1, "disagree": 0}, "mean_difference": -0.62, "mean_absolute_difference_as_percent_of_the_mean_size": 9.9, "mean_absolute_difference_in_changes_between_members_as_percent_of_their_mean_size": 8.3}, "ωB97M-V against r²SCAN+rVV10": {"on_each_member's_sign": {"agree": 2, "disagree": 0}, "on_each_pair's_order": {"agree": 1, "disagree": 0}, "mean_difference": 0.065, "mean_absolute_difference_as_percent_of_the_mean_size": 1.0, "mean_absolute_difference_in_changes_between_members_as_percent_of_their_mean_size": 4.2}, "RPBE against r²SCAN+rVV10": {"on_each_member's_sign": {"agree": 2, "disagree": 0}, "on_each_pair's_order": {"agree": 1, "disagree": 0}, "mean_difference": -2.17, "mean_absolute_difference_as_percent_of_the_mean_size": 34.7, "mean_absolute_difference_in_changes_between_members_as_percent_of_their_mean_size": 100.0}}}, {"quantity": "the energy of the whole removal from this site, in eV", "methods_and_checks": ["A model of a step in thermal atomic layer etching. Materials and reagents are varied systematically, so this pair needn't be a known or workable etch. Each value is the energy of its equation's right side less the left, so a large positive one is a very unfavourable step. What isn't in square brackets is a gas. Each gas is the one written molecule, though some would condense or form dimers, as those of Al and Ga do strongly. Plane-wave PAW DFT, with no zero-point terms. Learned potentials proposed the structures, r²SCAN+rVV10 converged them, and any other method is a single point on those. RPBE has no dispersion term, so can put a state that dispersion binds, as it does a large adsorbed molecule, far too high. This sort missed our check against the temperatures at which chlorosilanes and TiCl₄ begin to etch fluoride powders, which tests only an order. Over 17 cases, the energy of an atom's whole removal from one flat face in r²SCAN+rVV10 put 28 of 38 like pairs (74%) in the measured order, where the mark was 75% and chance gives 50%. Those cases rest on seven slabs, and no other ligand or sort of surface was tested. With two or more ligands on the atom, one search alone can miss a far lower form. "], "members": [{"member": "1", "note": "[surface] + HI → [vacancy] + CaFI + HF.", "r²SCAN+rVV10": 6.17, "HSE06-D3(BJ)": 5.97, "rev-vdW-DF2": 5.7, "RPBE": 4.45, "ωB97M-V": 6.22}, {"member": "2", "note": "[surface] + 2 HI → [vacancy] + CaI₂ + 2 HF.", "r²SCAN+rVV10": 5.95, "HSE06-D3(BJ)": 5.64, "rev-vdW-DF2": 5.61, "RPBE": 4.3, "ωB97M-V": 5.97}], "agreement": {"margin": 0.03, "all methods but RPBE": {"on_each_member's_sign": {"agree": 2, "disagree": 0}, "on_each_pair's_order": {"agree": 1, "disagree": 0}}, "all methods": {"on_each_member's_sign": {"agree": 2, "disagree": 0}, "on_each_pair's_order": {"agree": 1, "disagree": 0}}, "HSE06-D3(BJ) against r²SCAN+rVV10": {"on_each_member's_sign": {"agree": 2, "disagree": 0}, "on_each_pair's_order": {"agree": 1, "disagree": 0}, "mean_difference": -0.255, "mean_absolute_difference_as_percent_of_the_mean_size": 4.2, "mean_absolute_difference_in_changes_between_members_as_percent_of_their_mean_size": 50.0}, "rev-vdW-DF2 against r²SCAN+rVV10": {"on_each_member's_sign": {"agree": 2, "disagree": 0}, "on_each_pair's_order": {"agree": 1, "disagree": 0}, "mean_difference": -0.405, "mean_absolute_difference_as_percent_of_the_mean_size": 6.7, "mean_absolute_difference_in_changes_between_members_as_percent_of_their_mean_size": 59.1}, "ωB97M-V against r²SCAN+rVV10": {"on_each_member's_sign": {"agree": 2, "disagree": 0}, "on_each_pair's_order": {"agree": 1, "disagree": 0}, "mean_difference": 0.035, "mean_absolute_difference_as_percent_of_the_mean_size": 0.6, "mean_absolute_difference_in_changes_between_members_as_percent_of_their_mean_size": 13.6}, "RPBE against r²SCAN+rVV10": {"on_each_member's_sign": {"agree": 2, "disagree": 0}, "on_each_pair's_order": {"agree": 1, "disagree": 0}, "mean_difference": -1.69, "mean_absolute_difference_as_percent_of_the_mean_size": 27.8, "mean_absolute_difference_in_changes_between_members_as_percent_of_their_mean_size": 31.8}}}, {"quantity": "the energy of the whole removal from the bulk crystal, in eV", "methods_and_checks": ["A model of a step in thermal atomic layer etching. Materials and reagents are varied systematically, so this pair needn't be a known or workable etch. Each value is the energy of its equation's right side less the left, so a large positive one is a very unfavourable step. What isn't in square brackets is a gas. Each gas is the one written molecule, though some would condense or form dimers, as those of Al and Ga do strongly. Plane-wave PAW DFT, with no zero-point terms. Learned potentials proposed the structures, r²SCAN+rVV10 converged them, and any other method is a single point on those. RPBE has no dispersion term, so can put a state that dispersion binds, as it does a large adsorbed molecule, far too high. This sort missed our check against the temperatures at which chlorosilanes and TiCl₄ begin to etch fluoride powders, which tests only an order. Over 17 cases, the energy of an atom's whole removal from one flat face in r²SCAN+rVV10 put 28 of 38 like pairs (74%) in the measured order, where the mark was 75% and chance gives 50%. Those cases rest on seven slabs, and no other ligand or sort of surface was tested. With two or more ligands on the atom, one search alone can miss a far lower form. "], "members": [{"member": "1", "note": "[Ca's share of the crystal] + HI → CaFI + HF.", "r²SCAN+rVV10": 4.24, "HSE06-D3(BJ)": 4.08, "rev-vdW-DF2": 3.9, "RPBE": 2.9, "ωB97M-V": 4.16}, {"member": "2", "note": "[Ca's share of the crystal] + 2 HI → CaI₂ + 2 HF.", "r²SCAN+rVV10": 4.02, "HSE06-D3(BJ)": 3.75, "rev-vdW-DF2": 3.81, "RPBE": 2.75, "ωB97M-V": 3.91}], "agreement": {"margin": 0.03, "all methods but RPBE": {"on_each_member's_sign": {"agree": 2, "disagree": 0}, "on_each_pair's_order": {"agree": 1, "disagree": 0}}, "all methods": {"on_each_member's_sign": {"agree": 2, "disagree": 0}, "on_each_pair's_order": {"agree": 1, "disagree": 0}}, "HSE06-D3(BJ) against r²SCAN+rVV10": {"on_each_member's_sign": {"agree": 2, "disagree": 0}, "on_each_pair's_order": {"agree": 1, "disagree": 0}, "mean_difference": -0.215, "mean_absolute_difference_as_percent_of_the_mean_size": 5.2, "mean_absolute_difference_in_changes_between_members_as_percent_of_their_mean_size": 50.0}, "rev-vdW-DF2 against r²SCAN+rVV10": {"on_each_member's_sign": {"agree": 2, "disagree": 0}, "on_each_pair's_order": {"agree": 1, "disagree": 0}, "mean_difference": -0.275, "mean_absolute_difference_as_percent_of_the_mean_size": 6.7, "mean_absolute_difference_in_changes_between_members_as_percent_of_their_mean_size": 59.1}, "ωB97M-V against r²SCAN+rVV10": {"on_each_member's_sign": {"agree": 2, "disagree": 0}, "on_each_pair's_order": {"agree": 1, "disagree": 0}, "mean_difference": -0.095, "mean_absolute_difference_as_percent_of_the_mean_size": 2.3, "mean_absolute_difference_in_changes_between_members_as_percent_of_their_mean_size": 13.6}, "RPBE against r²SCAN+rVV10": {"on_each_member's_sign": {"agree": 2, "disagree": 0}, "on_each_pair's_order": {"agree": 1, "disagree": 0}, "mean_difference": -1.3, "mean_absolute_difference_as_percent_of_the_mean_size": 31.6, "mean_absolute_difference_in_changes_between_members_as_percent_of_their_mean_size": 31.8}}}, {"quantity": "the energy to take up the last ligand from another reagent, in eV", "methods_and_checks": ["A model of a step in thermal atomic layer etching. Materials and reagents are varied systematically, so this pair needn't be a known or workable etch. Each value is the energy of its equation's right side less the left, so a large positive one is a very unfavourable step. What isn't in square brackets is a gas. Each gas is the one written molecule, though some would condense or form dimers, as those of Al and Ga do strongly. Plane-wave PAW DFT, with no zero-point terms. Learned potentials proposed the structures, r²SCAN+rVV10 converged them, and any other method is a single point on those. RPBE has no dispersion term, so can put a state that dispersion binds, as it does a large adsorbed molecule, far too high. This sort missed our check against the temperatures at which chlorosilanes and TiCl₄ begin to etch fluoride powders, which tests only an order. Over 17 cases, the energy of an atom's whole removal from one flat face in r²SCAN+rVV10 put 28 of 38 like pairs (74%) in the measured order, where the mark was 75% and chance gives 50%. Those cases rest on seven slabs, and no other ligand or sort of surface was tested. With two or more ligands on the atom, one search alone can miss a far lower form. "], "members": [{"member": "1", "note": "[surface] + SiI₄ → [Ca with 1 I] + SiFI₃.", "r²SCAN+rVV10": -0.77, "HSE06-D3(BJ)": -0.84, "rev-vdW-DF2": -0.55, "RPBE": -0.36, "ωB97M-V": -0.8}, {"member": "2", "note": "[Ca with 1 I] + SiI₄ → [Ca with 2 I] + SiFI₃. By a learned potential, the surface with 2 I on its Ca atom and 2 F fewer is metastable by about 0.2 eV.", "r²SCAN+rVV10": -0.56, "HSE06-D3(BJ)": -0.65, "rev-vdW-DF2": -0.36, "RPBE": -0.16, "ωB97M-V": -0.6}], "agreement": {"margin": 0.03, "all methods but RPBE": {"on_each_member's_sign": {"agree": 2, "disagree": 0}, "on_each_pair's_order": {"agree": 1, "disagree": 0}}, "all methods": {"on_each_member's_sign": {"agree": 2, "disagree": 0}, "on_each_pair's_order": {"agree": 1, "disagree": 0}}, "HSE06-D3(BJ) against r²SCAN+rVV10": {"on_each_member's_sign": {"agree": 2, "disagree": 0}, "on_each_pair's_order": {"agree": 1, "disagree": 0}, "mean_difference": -0.08, "mean_absolute_difference_as_percent_of_the_mean_size": 12.0, "mean_absolute_difference_in_changes_between_members_as_percent_of_their_mean_size": 9.5}, "rev-vdW-DF2 against r²SCAN+rVV10": {"on_each_member's_sign": {"agree": 2, "disagree": 0}, "on_each_pair's_order": {"agree": 1, "disagree": 0}, "mean_difference": 0.21, "mean_absolute_difference_as_percent_of_the_mean_size": 31.6, "mean_absolute_difference_in_changes_between_members_as_percent_of_their_mean_size": 9.5}, "ωB97M-V against r²SCAN+rVV10": {"on_each_member's_sign": {"agree": 2, "disagree": 0}, "on_each_pair's_order": {"agree": 1, "disagree": 0}, "mean_difference": -0.035, "mean_absolute_difference_as_percent_of_the_mean_size": 5.3, "mean_absolute_difference_in_changes_between_members_as_percent_of_their_mean_size": 4.8}, "RPBE against r²SCAN+rVV10": {"on_each_member's_sign": {"agree": 2, "disagree": 0}, "on_each_pair's_order": {"agree": 1, "disagree": 0}, "mean_difference": 0.405, "mean_absolute_difference_as_percent_of_the_mean_size": 60.9, "mean_absolute_difference_in_changes_between_members_as_percent_of_their_mean_size": 4.8}}}, {"quantity": "the energy of the whole removal from this site by that reagent, in eV", "methods_and_checks": ["A model of a step in thermal atomic layer etching. Materials and reagents are varied systematically, so this pair needn't be a known or workable etch. Each value is the energy of its equation's right side less the left, so a large positive one is a very unfavourable step. What isn't in square brackets is a gas. Each gas is the one written molecule, though some would condense or form dimers, as those of Al and Ga do strongly. Plane-wave PAW DFT, with no zero-point terms. Learned potentials proposed the structures, r²SCAN+rVV10 converged them, and any other method is a single point on those. RPBE has no dispersion term, so can put a state that dispersion binds, as it does a large adsorbed molecule, far too high. This sort missed our check against the temperatures at which chlorosilanes and TiCl₄ begin to etch fluoride powders, which tests only an order. Over 17 cases, the energy of an atom's whole removal from one flat face in r²SCAN+rVV10 put 28 of 38 like pairs (74%) in the measured order, where the mark was 75% and chance gives 50%. Those cases rest on seven slabs, and no other ligand or sort of surface was tested. With two or more ligands on the atom, one search alone can miss a far lower form. "], "members": [{"member": "1", "note": "[surface] + SiI₄ → [vacancy] + CaFI + SiFI₃.", "r²SCAN+rVV10": 5.6, "HSE06-D3(BJ)": 5.6, "rev-vdW-DF2": 5.2, "RPBE": 3.97, "ωB97M-V": 5.65}, {"member": "2", "note": "[surface] + 2 SiI₄ → [vacancy] + CaI₂ + 2 SiFI₃.", "r²SCAN+rVV10": 4.81, "HSE06-D3(BJ)": 4.89, "rev-vdW-DF2": 4.61, "RPBE": 3.34, "ωB97M-V": 4.82}], "agreement": {"margin": 0.03, "all methods but RPBE": {"on_each_member's_sign": {"agree": 2, "disagree": 0}, "on_each_pair's_order": {"agree": 1, "disagree": 0}}, "all methods": {"on_each_member's_sign": {"agree": 2, "disagree": 0}, "on_each_pair's_order": {"agree": 1, "disagree": 0}}, "HSE06-D3(BJ) against r²SCAN+rVV10": {"on_each_member's_sign": {"agree": 2, "disagree": 0}, "on_each_pair's_order": {"agree": 1, "disagree": 0}, "mean_difference": 0.04, "mean_absolute_difference_as_percent_of_the_mean_size": 0.8, "mean_absolute_difference_in_changes_between_members_as_percent_of_their_mean_size": 10.1}, "rev-vdW-DF2 against r²SCAN+rVV10": {"on_each_member's_sign": {"agree": 2, "disagree": 0}, "on_each_pair's_order": {"agree": 1, "disagree": 0}, "mean_difference": -0.3, "mean_absolute_difference_as_percent_of_the_mean_size": 5.8, "mean_absolute_difference_in_changes_between_members_as_percent_of_their_mean_size": 25.3}, "ωB97M-V against r²SCAN+rVV10": {"on_each_member's_sign": {"agree": 2, "disagree": 0}, "on_each_pair's_order": {"agree": 1, "disagree": 0}, "mean_difference": 0.03, "mean_absolute_difference_as_percent_of_the_mean_size": 0.6, "mean_absolute_difference_in_changes_between_members_as_percent_of_their_mean_size": 5.1}, "RPBE against r²SCAN+rVV10": {"on_each_member's_sign": {"agree": 2, "disagree": 0}, "on_each_pair's_order": {"agree": 1, "disagree": 0}, "mean_difference": -1.55, "mean_absolute_difference_as_percent_of_the_mean_size": 29.8, "mean_absolute_difference_in_changes_between_members_as_percent_of_their_mean_size": 20.3}}}]}